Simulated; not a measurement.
{"formula": "Ba2FeNbO6", "space_group": "Fm-3m", "property": "effective masses", "method": {"name": "r²SCAN+U without spin–orbit coupling or phonons, as the bare bands' conductivity masses, averaged over each edge's carriers at 300 K", "program": "The DFT code and BoltzTraP2 26.3.1", "known_error": "We have no test on magnets, whose masses depend strongly on the functional and the U."}, "notes": ["The distance to the next band is the least at one k-point, among the states within 0.1 eV of the edge.", "The masses are averaged over magnetic domains.", "The moments are held in their order, which a real crystal may have lost at 300 K. Another order, even of nearly the same energy, can halve or double a heavy mass.", "These masses can depend strongly on the U, and with the same U two codes differed by a quarter in one of our tests. Real carriers in such a crystal may hop as small polarons, which are left out.", "The remaining notes are on the crystal's structure and ground state.", "In our tests on oxides, the gap in r²SCAN with a U missed measured ones by 0.5 eV on average, and was about as often too wide as too narrow.", "r²SCAN+U can choose the wrong magnetic order, or give one to a crystal that really has none."], "structure": {"cell": {"a": 8.12}, "sites": [["Ba", "8c", 0.25, 0.25, 0.25], ["Fe", "4a", 0, 0, 0], ["Nb", "4b", 0.5, 0.5, 0.5], ["O", "24e", 0.2535, 0, 0]], "relaxed_in": "r²SCAN+U (U = 2.5 eV on Fe)", "starting_structure": "a calculated one from the Alexandria database"}, "values": {"electron_mass_mₑ": 2.5, "electron_density_of_states_mass_mₑ": 7.1, "effective_density_of_conduction_states_at_300_K_per_cm3": 4.7e+20, "distance_to_the_next_conduction_band_of_its_spin_eV": 0.0, "hole_mass_mₑ": 1.5, "hole_density_of_states_mass_mₑ": 3.3, "effective_density_of_valence_states_at_300_K_per_cm3": 1.5e+20, "distance_to_the_next_valence_band_of_its_spin_eV": 0.0}, "ground_state": {"method": "r²SCAN+U", "program": "dft", "energy_above_hull_meV_per_atom": 0, "magnetic_order": "antiferromagnetic"}, "notes_on_the_results": {"notes": ["Two bands of one spin meet at the valence top.", "The magnetic cell is twice as large as the crystal's primitive cell. That folds the bands, so the next band can be the same one, brought from another wavevector."]}, "run_times": {"this_property": ["r²SCAN+U single point with band energies, 6 runs (20 atoms, 256 k-points, spin-polarised): from 15 s (bands at 28 k-points) to 67 s (bands at 320 k-points) on 16 vCPUs (AMD EPYC), summing to 4.4 min.", "BoltzTraP2, band interpolation and Boltzmann transport (20 atoms, 22 bands, 596 irreducible k-points): 27 s on 4 vCPUs (AMD EPYC).", "Together these used 72 vCPU-minutes."]}}